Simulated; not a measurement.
{"formula": "TiGaSb", "space_group": "P4/nmm", "property": "Bader charges", "method": {"name": "r²SCAN, with Bader's analysis of the density", "program": "our DFT code", "known_error": "In our tests on over 100 crystals, our DFT code's and VASP's mean charges of an element differed by 0.01 e in the median, and by about 0.3 e at most, in perchlorates, where our DFT code's match a calculation with all the electrons."}, "notes": ["A Bader charge is not an oxidation state: in a salt it's usually smaller, and in an alloy it also counts how the atoms share the space.", "Our own script averages the atoms' charges, and gives any maximum of the density on a bond between two like atoms of a non-metal or metalloid to those atoms.", "Electrons between the atoms, as in an electride, count as an atom's unless the density has a maximum there.", "The values leave out spin–orbit coupling."], "caution": "The crystal's structure or ground state is in some doubt; see the notes after the results.", "values": {"mean_charges_e": {"Ti": 1.23, "Ga": -0.38, "Sb": -0.85}, "mean_basin_volumes_Å3": {"Ti": 11.5, "Ga": 18.6, "Sb": 27.7}}, "structure": {"origin_choice": 2, "cell": {"a": 3.773, "c": 8.12}, "sites": [["Ti", "2c", 0.25, 0.25, 0.2627], ["Ga", "2a", 0.75, 0.25, 0], ["Sb", "2c", 0.25, 0.25, 0.6366]], "relaxed_in": "r²SCAN", "starting_structure": "a calculated one from the Alexandria database"}, "ground_state": {"method": "r²SCAN", "program": "our DFT code", "energy_above_hull_meV_per_atom": 127, "magnetic_order": "ferromagnetic", "kind_of_order_is_decided_in_this_method": false}, "notes_on_the_results": {"notes": ["The remaining notes are on the crystal's structure and ground state.", "The magnetic order is undecided, since the lowest states are too close to rank with confidence. DFT often gives a metal weak moments that the real one lacks, so this one's may not be real."]}, "run_times": {"this_property": ["Our DFT code, r²SCAN single point with Bader charges (6 atoms, 768 k-points, spin-polarised): 66 s on 4 vCPUs (Intel Xeon)."]}}